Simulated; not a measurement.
{"formula": "Ca2LuRuO6", "space_group": "P2_1/c", "property": "lattice thermal conductivity", "of": {"temperature_K": 600}, "method": {"name": "the phonons' Boltzmann equation with three-phonon, four-phonon and isotope scattering but none by spins, and wave-like tunnelling between branches, on forces from r²SCAN", "program": "The DFT code, phono3py 4.13 and FourPhonon 1.3, with our own scripts for the force constants", "known_error": "In our test of r²SCAN near 300 K on 7 crystals with such strongly damped phonons, it was typically a factor of 1.4 from the measured value, and mostly too low. None of those was a metal or a magnet, or held hydrogen."}, "notes": ["The crystal is taken as perfectly ordered, and any mixing of its elements on one kind of site, as in a solid solution, would usually lower the conductivity, and greatly if their masses differ widely.", "The conductivity is a mean over directions, for the perfect lattice as it is at 0 K, whether or not that survives to this temperature.", "The force constants were fitted to the forces in 70 randomly displaced supercells, with Born charges found by perturbation theory with PBEsol+U, on the crystal as relaxed in that, with a U of 3.5 eV on Ru.", "The forces are those of the antiferromagnetic state that was calculated, at 0 K. Heat that the spins carry is left out, and so is their scattering of phonons. That scattering would lower the lattice's part, above all where the spins are disordered. In our test at 300 K, MnF₂, MnO and MnTe, and NiO and Fe₂O₃ with a U, came out at 0.7 to 1.4 times their measured conductivities, but Cr₂O₃ at 3.4 times.", "The strongest bonds set the cubic forces' share, which says little of a loosely held atom.", "The carriers' medians are weighted by the heat that each mode carries, and that of the free path needn't be the product of the other two. These medians follow whichever modes still carry the heat, so more scattering can raise them.", "Branches are counted from the lowest at each wavevector.", "The phonons' mesh has 315 wavevectors, and a listed mode's share of the heat is that of all its equivalent wavevectors together. The modes nearest Γ also stand for the longer waves that the mesh misses, so their shares, and those of the lowest frequencies, depend on the mesh. The four-phonon rates are sampled at random, so the lifetime and share of a mode that is scattered mostly that way can be far off.", "Tunnelling between branches is in the conductivity, and is left out of the shares of the heat and of the medians.", "The heat capacity and the diffusivity too are the vibrations' alone.", "Wavevectors q are in the reciprocal axes of the conventional cell.", "The remaining notes are on the crystal's structure and ground state.", "r²SCAN can choose the wrong magnetic order, or give one to a crystal that really has none."], "caution": "Some of these results are doubtful; see the notes after them.", "structure": {"cell": {"a": 5.507, "b": 5.71, "c": 9.599, "beta": 124.59}, "sites": [["Ca", "4e", 0.2649, 0.056, 0.7494], ["Lu", "2a", 0, 0, 0], ["Ru", "2d", 0.5, 0, 0.5], ["O", "4e", 0.1609, 0.0386, 0.2651], ["O", "4e", 0.2659, 0.6888, 0.0523], ["O", "4e", 0.3746, 0.2156, 0.0578]], "relaxed_in": "r²SCAN", "starting_structure": "a calculated one from the Open Quantum Materials Database"}, "values": {"conductivity_W_per_m_K": 2.2, "conductivity_by_axis_W_per_m_K": {"a": 2.1, "b": 2.1, "c": 2.1}, "principal_conductivities_W_per_m_K": [2.1, 2.1, 2.3], "isotopically_pure_conductivity_W_per_m_K": 2.2, "conductivity_in_100_nm_grains_W_per_m_K": 1.8, "frequency_below_which_heat_is_carried_in_100_nm_grains_cm-1": {"50%": 68, "90%": 231}, "percent_of_heat_by_the_lowest_three_branches_in_100_nm_grains": 69, "lattice_thermal_diffusivity_mm2_per_s": 0.69, "isochoric_heat_capacity_MJ_per_m3_K": 3.13, "heat_carriers": {"median_free_path_nm": 18, "median_speed_km_per_s": 3.2, "median_lifetime_ps": 3.7, "percent_of_heat_capacity_that_carries_half_the_heat": 0.35}, "frequency_below_which_heat_is_carried_cm-1": {"50%": 57, "90%": 201}, "percent_of_heat_by_frequency_cm-1": {"0 to 50": 37, "50 to 100": 41, "100 to 150": 8, "150 to 200": 4, "200 to 250": 3, "250 to 300": 1, "300 to 350": 1, "over 350": 4}, "percent_of_heat_by_branch": {"1": 24, "2": 25, "3": 25, "4": 3, "5": 3, "6": 3, "7 to 60": 17}, "modes_that_carry_the_most_heat": [{"branch": 3, "at": "q = (0, 0, 1/5)", "equivalent_wavevectors": 2, "frequency_cm-1": 57, "speed_km_per_s": 6.5, "lifetime_ps": 7.5, "percent_of_heat": 3.9}, {"branch": 3, "at": "q = (0, 1/7, 0)", "equivalent_wavevectors": 2, "frequency_cm-1": 56, "speed_km_per_s": 6.3, "lifetime_ps": 6.8, "percent_of_heat": 3.8}, {"branch": 3, "at": "q = (1/9, 0, 0)", "equivalent_wavevectors": 2, "frequency_cm-1": 50, "speed_km_per_s": 5.8, "lifetime_ps": 8.6, "percent_of_heat": 3.4}, {"branch": 1, "at": "q = (1/9, 0, −1/5)", "equivalent_wavevectors": 2, "frequency_cm-1": 29, "speed_km_per_s": 3.8, "lifetime_ps": 18, "percent_of_heat": 3.0}, {"branch": 3, "at": "q = (1/9, 0, −1/5)", "equivalent_wavevectors": 2, "frequency_cm-1": 48, "speed_km_per_s": 5.9, "lifetime_ps": 7.3, "percent_of_heat": 2.9}, {"branch": 2, "at": "q = (0, 1/7, 0)", "equivalent_wavevectors": 2, "frequency_cm-1": 35, "speed_km_per_s": 4.0, "lifetime_ps": 13, "percent_of_heat": 2.8}, {"branch": 1, "at": "q = (1/9, 0, 0)", "equivalent_wavevectors": 2, "frequency_cm-1": 30, "speed_km_per_s": 3.7, "lifetime_ps": 17, "percent_of_heat": 2.8}, {"branch": 3, "at": "q = (1/9, 1/7, −1/5)", "equivalent_wavevectors": 4, "frequency_cm-1": 74, "speed_km_per_s": 5.8, "lifetime_ps": 3.7, "percent_of_heat": 2.7}], "heat_capacity_weighted_anharmonic_linewidth_percent_of_frequency": 5.2, "cubic_forces_at_classical_thermal_displacements_percent_of_harmonic": 22, "four_phonon_percent_of_heat_carrying_phonons_scattering": 17, "tunnelling_percent_of_conductivity": 28}, "ground_state": {"method": "r²SCAN", "program": "dft", "energy_above_hull_meV_per_atom": 0, "magnetic_order": "antiferromagnetic"}, "notes_on_the_results": {"notes": ["The direction of the lowest principal value lies 27° from a.", "The conductivity would be 16% higher without four-phonon scattering, and unchanged in the relaxation-time approximation.", "Our own correction for the longest sound waves, which phono3py's mesh samples poorly, gives 14% of the conductivity.", "The grains' walls are taken to scatter every phonon. The conductivity in grains includes 0.60 W/(m K) of tunnelling, which was calculated again with the walls' scattering added to the modes' widths.", "Tunnelling isn't calculated again for the mean values without four-phonon scattering and with one isotope of each element, but is held at 0.60 W/(m K).", "By the fitted force constants, the lowest optical mode at Γ is 90 cm⁻¹, moving the atoms mostly along a, with 62% of its kinetic energy on Lu, 14% on O and 13% on Ru; and the lowest mode of the waves that double the cell, at q = (0, 0, 1/2), is 61 cm⁻¹, moving the atoms mostly along a, with 49% of its kinetic energy on Lu, 18% on O, 17% on Ru and 16% on Ca. A mode can be low because its atoms are heavy, so these shares needn't show which atom is held most loosely.", "At 600 K its phonons are strongly damped. Heat then also shifts their frequencies, which is left out, and can change the value by a third or more.", "A separate calculation of its harmonic spectrum, by frozen waves, found no imaginary mode at its own wavevectors.", "The remaining notes are on the crystal's structure and ground state.", "Learned potentials relaxed some other structures of this formula and put them higher, and DFT didn't calculate them, so one may still be lower.", "Without a U, the gap in r²SCAN of a compound with moments on an open d shell can be several times too narrow.", "The ground state leaves out spin–orbit coupling, which is strong on Ru, and can change or remove the moments, and with them the order and any gap."]}, "run_times": {"this_property": ["Drawing of randomly displaced supercells: 2 s on 4 vCPUs (Intel Xeon).", "r²SCAN single point, 74 runs (spin-polarised): from 16 s (60 atoms, 6 k-points) to 83 s (100 atoms, 12 k-points) on 16 vCPUs (AMD EPYC), summing to 48 min.", "PBEsol+U single point (20 atoms, 36 k-points, spin-polarised): 24 s on 4 vCPUs (AMD EPYC).", "PBEsol+U single point (20 atoms, 150 k-points, spin-polarised): 21 s on 16 vCPUs (AMD EPYC).", "PBEsol+U relaxation (20 atoms, 36 k-points, spin-polarised, 5 steps): 8 s on 16 vCPUs (AMD EPYC).", "PBEsol+U single point with band energies, 2 runs (20 atoms, 150 k-points, spin-polarised): 34 s (bands at 84 k-points) and 50 s (bands at 147 k-points) on 16 vCPUs (AMD EPYC).", "PBEsol+U DFPT permittivity and Born charges with their ground state (20 atoms, 96 k-points, further k-points of its own for the field's response, spin-polarised): 3.7 min on 16 vCPUs (AMD EPYC).", "phono3py and FourPhonon, phonon Boltzmann transport with three-phonon scattering and randomly sampled four-phonon processes, after a fit of force constants to given forces (20 atoms, 315 three-phonon q-points): 4.9 min on 16 vCPUs (Intel Xeon).", "Together these used 16 vCPU-hours."]}}